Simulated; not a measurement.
{"formula": "Hf2Ta2C3", "space_group": "C2/m", "property": "surface energy and work function", "of": {"face": "(1 0 0)", "termination": "half a plane of C, with HfTa at 1.34 Å beneath it as cut"}, "method": {"name": "r²SCAN on a slab", "program": "dft", "known_error": "In our r²SCAN tests, work functions were 0.2 eV too low on average and up to 0.7 (37 faces of 16 crystals), and five elements' mean surface energies within 21% of measurement; compounds' are untested."}, "notes": ["The surface stress is rough: in our test on one face of a metal, it went from 0.8 to 1.9 N/m with the mesh and the thickness.", "The cut leaves half of one plane on each side, and a face that ends in a whole plane can have very different values.", "The slab is bare and stoichiometric. A learned potential (PET-OMat) chose its cut and starting positions, from which r²SCAN relaxed it. A reconstruction may have been missed, and no other thickness was tried.", "The values leave out spin–orbit coupling."], "values": {"surface_energy_J_per_m2": 2.92, "work_function_eV": 4.91, "tensile_surface_stress_averaged_over_directions_N_per_m": 2.4, "outer_atoms_move_out_from_slab_middle_A": {"C": -0.18}}, "structure": {"cell": {"a": 10.53, "b": 3.179, "c": 5.574, "beta": 98.57}, "sites": [["Hf", "4i", 0.1294, 0, 0.3758], ["Ta", "4i", 0.3728, 0, 0.1031], ["C", "2a", 0, 0, 0], ["C", "4i", 0.251, 0, 0.7554]], "relaxed_in": "r²SCAN", "starting_structure": "a calculated one from the Alexandria database", "slab": {"atoms": 42, "thickness_A": 15.6, "surface_cell": {"a": 5.57, "b": 6.36, "gamma": 90.0}}}, "ground_state": {"method": "r²SCAN", "program": "dft", "energy_above_hull_meV_per_atom": 63, "magnetic_order": "none"}, "notes_on_the_results": {"notes": ["The cut breaks 22.6 Hf–Ta (3.30 Å), 11.3 Ta–C (2.21 Å), 5.6 Hf–C (2.32 Å), 5.6 Hf–Hf (3.23 Å) and 5.6 Ta–Ta (3.07 Å) bonds per nm², for the two new faces together.", "Another cut of this face gives 3.24 J/m², as the mean of its two sides.", "The remaining notes are on the crystal's structure and ground state.", "Another structure of this formula, one from Alexandria in space group C2/m too but with its atoms arranged differently, lies 24 meV per atom below the crystal."]}, "run_times": {"this_property": ["The learned potential PET-OMat, first guess at the structure, which DFT may not use (7 atoms): 8 s on 4 vCPUs (Intel Xeon).", "The learned potential PET-OMat, screening and relaxations of candidate slabs, 3 runs (at most 112 atoms): from 28 s (1 face) to 3.0 min (16 faces) on 16 vCPUs, summing to 4.0 min.", "r²SCAN relaxation in a fixed cell, 4 runs (cell with vacuum): from 26 s (21 atoms, 84 k-points, 5 steps) to 3.0 min (42 atoms, 42 k-points, 5 steps) on 16 vCPUs, summing to 4.8 min.", "r²SCAN single point, 8 runs: from 28 s (21 atoms, 170 k-points, cell with vacuum) to 3.2 min (42 atoms, 90 k-points, cell with vacuum) on 16 vCPUs, summing to 8.6 min.", "Together these used 4.7 vCPU-hours.", "These runs were for 4 cuts of its faces together."]}}